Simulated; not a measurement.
{"formula": "Mo2Mn4Al3C3", "space_group": "C2/c", "property": "Bader charges", "method": {"name": "r²SCAN, with Bader's analysis of the density", "program": "our DFT code", "known_error": "In our tests on over 100 crystals, our DFT code's and VASP's mean charges of an element differed by 0.01 e in the median, and by about 0.3 e at most, in perchlorates, where our DFT code's match a calculation with all the electrons."}, "notes": ["A Bader charge is not an oxidation state: in a salt it's usually smaller, and in an alloy it also counts how the atoms share the space.", "Our own script averages the atoms' charges, and gives any maximum of the density on a bond between two like atoms of a non-metal or metalloid to those atoms.", "Electrons between the atoms, as in an electride, count as an atom's unless the density has a maximum there.", "The remaining notes are on the crystal's structure and ground state.", "r²SCAN can give a metal moments that are too large, or that the real one lacks, and can choose the wrong order."], "caution": "The crystal's structure or ground state is in some doubt; see the notes after the results.", "structure": {"cell": {"a": 8.726, "b": 5.085, "c": 13.201, "beta": 102.7}, "sites": [["Mo", "8f", 0.0531, 0.0842, 0.905], ["Mn", "8f", 0.1108, 0.4168, 0.0849], ["Mn", "8f", 0.2224, 0.4166, 0.4152], ["Al", "4e", 0, 0.5366, 0.25], ["Al", "8f", 0.1899, 0.1094, 0.2501], ["C", "4c", 0.25, 0.25, 0], ["C", "8f", 0.0843, 0.2518, 0.4999]], "relaxed_in": "r²SCAN", "starting_structure": "a calculated one from the Open Quantum Materials Database"}, "values": {"mean_charges_e": {"Mo": 0.63, "Mn": 0.36, "Al": 0.51, "C": -1.41}, "mean_basin_volumes_Å3": {"Mo": 15.3, "Mn": 11.6, "Al": 12.7, "C": 9.3}}, "ground_state": {"method": "r²SCAN", "program": "our DFT code", "energy_above_hull_meV_per_atom": 67, "magnetic_order": "ferrimagnetic"}, "notes_on_the_results": {"notes": ["The remaining notes are on the crystal's structure and ground state.", "Its opposed Mn moments are equal, as in an antiferromagnet, and it counts as ferrimagnetic only because no symmetry relates their sites.", "Against the structure on which the magnetic orders were first compared, the lowest one's relaxation strains the crystal by up to 1.1% and shifts atoms by up to 0.10 Å."]}, "run_times": {"this_property": ["Our DFT code, r²SCAN single point with Bader charges (24 atoms, 300 k-points, spin-polarised): 2.4 min on 16 vCPUs (Intel Xeon)."]}}